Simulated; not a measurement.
{"formula": "Ta3Mn4Al", "space_group": "P4/mmm", "property": "relaxed structure and formation energy", "method": {"name": "r²SCAN", "program": "dft", "known_error": "On magnetic metals in our tests, it missed measured formation enthalpies by 0.08 eV per atom and volumes by 2% on average. Its competing phases and elements may have used any of our builds. Put on one zero, their energies agreed within 0.13 meV per atom in nine of ten, but about one magnetic run in fifty ended in another state."}, "notes": ["A learned potential took the relaxation's first steps, and DFT finished it. No distortion of lower symmetry was looked for, except any that an order of spins or orbitals brings, so the crystal may be unstable against one.", "The values with spin–orbit coupling rest on a further run, with no atom moved and the spins started along c. All the others leave it out.", "The hull is built from a list of measured and predicted phases of these elements, in the same method. Most of those were relaxed by a learned potential and then loosely by DFT, which in a few left the potential's cell as it was.", "In our tests the cohesive energies of 22 transition metals missed by 0.4 eV per atom on average, and a compound carries its elements' errors in proportion.", "The states at the Fermi level are averaged over about 0.1 eV.", "A label such as Ta1 counts that element's sites, in the structure's order.", "The formation energy is relative to bcc Ta, antiferromagnetic δ-Mn (lower in r²SCAN than its usual form) and fcc Al.", "Our list of phases has no other structure of this formula, so none was compared.", "r²SCAN can give a metal moments that are too large, or that the real one lacks, and can choose the wrong order.", "r²SCAN's large moments on Mn made several metals' volumes over 5% too large in our tests."], "structure": {"cell": {"a": 3.059, "c": 12.466}, "sites": [["Ta", "1a", 0, 0, 0], ["Ta", "2g", 0, 0, 0.2432], ["Mn", "2h", 0.5, 0.5, 0.1227], ["Mn", "2h", 0.5, 0.5, 0.3764], ["Al", "1b", 0, 0, 0.5]], "relaxed_in": "r²SCAN", "before_relaxation": {"source": "a calculated one from the Alexandria database", "space_group": "P4/mmm", "cell": {"a": 3.065, "c": 11.897}, "sites": [["Ta", "1a", 0, 0, 0], ["Ta", "2g", 0, 0, 0.2588], ["Mn", "2h", 0.5, 0.5, 0.1277], ["Mn", "2h", 0.5, 0.5, 0.3817], ["Al", "1b", 0, 0, 0.5]]}}, "values": {"formation_energy_eV_per_atom": -0.125, "energy_above_hull_meV_per_atom": 68, "cohesive_energy_eV_per_atom": 5.17, "band_gap_eV": 0.0, "states_at_fermi_level_per_eV_per_atom": 0.33, "unenhanced_sommerfeld_coefficient_mJ_per_K2_per_mol_of_atoms": 0.79, "density_g_per_cm3": 11.24, "volume_Å3_per_atom": 14.58, "magnetic_order": "ferromagnetic", "kind_of_order_is_decided_in_this_method": true, "net_moment_μB_per_formula_unit": 5.61, "formation_energy_with_spin_orbit_eV_per_atom": -0.133, "band_gap_with_spin_orbit_eV": 0.0, "states_at_fermi_level_with_spin_orbit_per_eV_per_atom": 0.38, "dimensions_of_bonding": 3, "is_polar": false, "nearest_neighbours_Å": {"Ta–Mn": 2.63, "Mn–Al": 2.66}, "neighbours": {"Ta1": "8 Mn at 2.65 Å and 6 Ta (2 at 3.03 and 4 at 3.06 Å)", "Ta2": "8 Mn (4 at 2.63 and 4 at 2.73 Å), 5 Ta (1 at 3.03 and 4 at 3.06 Å) and 1 Al at 3.20 Å", "Mn1": "8 Ta (4 at 2.63 and 4 at 2.65 Å) and 5 Mn at 3.06 Å", "Mn2": "4 Al at 2.66 Å, 4 Ta at 2.73 Å and 6 Mn (4 at 3.06, 1 at 3.08 and 1 at 3.16 Å)", "Al": "8 Mn at 2.66 Å, 4 Al at 3.06 Å and 2 Ta at 3.20 Å"}, "lowest_mixture_of_other_formulas": [{"formula": "Ta2Mn3Al", "space_group": "P6_3/mmc", "share_of_atoms": 0.75, "formation_energy_eV_per_atom": -0.214, "structure_is_by_analogy": true}, {"formula": "TaMn", "space_group": "Pm-3m", "share_of_atoms": 0.25, "formation_energy_eV_per_atom": -0.131, "structure_is_by_analogy": true}], "energy_above_that_mixture_meV_per_atom": 68}, "run_times": {"relaxation_and_ground_state": ["The learned potential PET-OMat, first guess at the structure, which DFT may not use (8 atoms): 7 s on 4 vCPUs (AMD EPYC).", "r²SCAN single point, 42 runs: from 8 s (8 atoms, 256 k-points, light settings) to 58 s (16 atoms, 128 k-points, spin-polarised, light settings) on 4 vCPUs (AMD EPYC), summing to 19 min.", "r²SCAN single point, 4 runs (16 atoms, 512 k-points, spin-polarised): 19 to 33 s each on 16 vCPUs (AMD EPYC), summing to 1.8 min.", "r²SCAN relaxation, 10 runs (spin-polarised): from 12 s (8 atoms, 324 k-points, 6 steps) to 30 s (16 atoms, 180 k-points, 6 steps) on 16 vCPUs (AMD EPYC), summing to 3.3 min.", "r²SCAN single point, 2 runs (spin-polarised, light settings): 26 s (16 atoms, 128 k-points) and 31 s (8 atoms, 256 k-points) on 4 vCPUs (AMD EPYC).", "r²SCAN single point with band energies (8 atoms, 768 k-points, bands at 198 k-points, spin-polarised): 15 s on 16 vCPUs (AMD EPYC).", "r²SCAN single point with density of states (8 atoms, 200 k-points, 1,600-point k-mesh for the density of states, spin-polarised): 10 s on 16 vCPUs (AMD EPYC).", "r²SCAN+SOC single point with density of states (8 atoms, 200 k-points, 1,600-point k-mesh for the density of states): 21 s on 16 vCPUs (AMD EPYC).", "Together these used 2.9 vCPU-hours."]}}